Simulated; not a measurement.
{"formula": "Cs2NaRhBr6", "space_group": "P-3m1", "property": "relaxed structure and formation energy", "method": {"name": "r²SCAN+rVV10", "program": "dft"}, "notes": ["The hull is built from a list of measured and predicted phases of these elements, in the same method. Most of those were relaxed by a learned potential and then loosely by DFT, which in a few left the potential's cell as it was.", "In our tests the cohesive energies of 22 transition metals missed by 0.4 eV per atom on average, and a compound carries its elements' errors in proportion.", "The formation energy is relative to bcc Cs, bcc Na, fcc Rh and solid Br₂.", "Our list of phases has no other structure of this formula, so none was compared.", "In our tests on compounds of Rh, Ir, Pd, Pt or Au with oxygen or a halogen, the gap in r²SCAN+rVV10 was typically 30 to 50% narrower than HSE06's, which may itself be too wide."], "values": {"formation_energy_eV_per_atom": -1.439, "energy_above_hull_meV_per_atom": 5, "cohesive_energy_eV_per_atom": 3.18, "band_gap_eV": 1.74, "gap_is_direct": false, "least_direct_gap_eV": 1.78, "density_g_per_cm3": 4.51, "volume_Å3_per_atom": 32.06, "magnetic_order": "none", "dimensions_of_bonding": 3, "is_polar": false, "nearest_neighbours_Å": {"Rh–Br": 2.52, "Na–Br": 2.83, "Cs–Br": 3.74}, "neighbours": {"Cs": "12 Br (6 at 3.74, 3 at 3.75 and 3 at 4.26 Å) [CsBr₁₂ anticuboctahedron]", "Na": "6 Br at 2.83 Å [NaBr₆ octahedron, angles 79 to 101°]", "Rh": "6 Br at 2.52 Å [RhBr₆ octahedron]", "Br": "1 Rh at 2.52 Å, 1 Na at 2.83 Å and 4 Cs (2 at 3.74, 1 at 3.75 and 1 at 4.26 Å)"}, "shortest_distances_of_other_pairs_Å": {"Na–Rh": 3.33}, "lowest_mixture_of_other_formulas": [{"formula": "Cs3Rh2Br9", "space_group": "P6_3/mmc", "share_of_atoms": 0.7, "formation_energy_eV_per_atom": -1.253, "structure_is_from": "Alexandria"}, {"formula": "NaBr", "space_group": "Fm-3m", "share_of_atoms": 0.2, "formation_energy_eV_per_atom": -1.8, "structure_is_from": "the Materials Project"}, {"formula": "CsBr", "space_group": "Pm-3m", "share_of_atoms": 0.1, "formation_energy_eV_per_atom": -2.06, "structure_is_from": "the Materials Project"}], "energy_above_that_mixture_meV_per_atom": 5}, "structure": {"cell": {"a": 7.46, "c": 6.652}, "sites": [["Cs", "2d", "1/3", "2/3", 0.2593], ["Na", "1a", 0, 0, 0], ["Rh", "1b", 0, 0, 0.5], ["Br", "6i", 0.1613, 0.8387, 0.7124]], "relaxed_in": "r²SCAN+rVV10", "before_relaxation": {"source": "a calculated one, made by putting other elements into a structure from the Materials Project or the Crystallography Open Database and relaxing it with the learned potential PET-OMat", "space_group": "P-3m1", "cell": {"a": 7.813, "c": 7.171}, "sites": [["Cs", "2d", "1/3", "2/3", 0.3157], ["Na", "1a", 0, 0, 0], ["Rh", "1b", 0, 0, 0.5], ["Br", "6i", 0.152, 0.848, 0.7055]]}}, "notes_on_the_results": {"notes": ["DFT reaches this structure both by itself and after a learned potential has taken the relaxation's first steps. No distortion of lower symmetry was looked for, except any that an order of spins or orbitals brings, so the crystal may be unstable against one.", "Through its 6 Br, Na shares faces with 2 Rh. Through its 6 Br, Rh shares faces with 2 Na. That count leaves out Cs.", "No moments survive from a start with parallel spins.", "The band gap is indirect, from M to L. The least direct gap lies at M."], "on_the_method": {"known_error": "On compounds with a large volume per atom in our tests, it missed measured formation enthalpies by 0.06 eV per atom and volumes by 1.7% on average. Its competing phases and elements may have used any of our builds. Put on one zero, their energies agreed within 0.13 meV per atom in nine of ten, but about one magnetic run in fifty ended in another state."}}, "run_times": {"relaxation_and_ground_state": ["r²SCAN+rVV10 single point, 3 runs (10 atoms): from 17 s (150 k-points) to 20 s (36 k-points, spin-polarised) on 4 vCPUs (Intel Xeon), summing to 55 s.", "r²SCAN+rVV10 relaxation, 3 runs (10 atoms): from 17 s (3×3×3 k-mesh, 2 steps) to 20 s (36 k-points, 5 steps) on 4 vCPUs (Intel Xeon), summing to 55 s.", "r²SCAN+rVV10 single point with band energies, 2 runs (10 atoms, 36 k-points): 16 s (bands at 21 k-points) and 21 s (bands at 41 k-points) on 4 vCPUs (Intel Xeon).", "Together these used 9.8 vCPU-minutes."]}}